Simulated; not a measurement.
{"formula": "Cu2MnAsO6", "space_group": "P1", "property": "orbital make-up of the electronic states", "method": {"name": "r²SCAN+U (U = 3 eV on Cu and 1.7 eV on Mn), with Löwdin's projections of the states", "program": "our DFT code", "known_error": "In our tests on eleven compounds of Cr to Ni, VASP's U, which acts on other orbitals than our DFT code's, gave the d states 1 to 9 points more of the valence edge, in one made the lowest empty state another band's, and moved the d states' centre up by up to 0.4 eV and the anion's p down by up to 0.6 in the five where those were compared, while another choice of orbitals often changes a share by 10 to 60% of itself."}, "notes": ["Our DFT code projects the states on free atoms' orbitals, made orthogonal by Löwdin's method, and our own script averages over energy, so counts and shares are approximate.", "A shell's centre is the mean energy of the middle 80% of its filled states, over all its element's atoms, and its marks are the means around their 10% and 90% points. Its count includes its share of the bonds, so a formally empty shell has one too.", "What a shell has below the lowest energy that is counted, as in the 2s bands of N, O and F, is left out, so its count can be short.", "Energies are from the valence-band top, and states are counted down to −12 eV, or −17 for As 4s. A shell may have gaps between its marks, so its centre is a mean and needn't be a level. Weight in a distant band can pull a mark far out, and the centre too.", "The U lowers the filled states of the shell that it acts on and raises the empty ones, so these figures depend on its size.", "The shares of the highest filled and the lowest empty state are means over any states that are degenerate with them. Those within 0.3 eV can differ, since a flatter band nearby can outweigh that state.", "The rest of the states lies in shells that aren't named, such as most elements' outer s, or in no orbital, as between the atoms. Most metals' empty p shells aren't projected on, so their neighbours' counts and shares take in part of that weight.", "The remaining notes are on the crystal's structure and ground state.", "In our tests on ten oxides and oxychlorides of divalent Cu, the gap in r²SCAN with a U missed measured ones by 0.4 eV on average, and was from 1.0 too narrow to 0.4 too wide.", "r²SCAN+U can choose the wrong magnetic order, or give one to a crystal that really has none.", "Where Cu is beyond divalent, the gap and the moments can be false: r²SCAN with a U gave both to LaCuO₃, whose films are paramagnetic metals (Wang et al., arXiv:2504.07369, 2025).", "With a U, an order of the d orbitals can distort a crystal far more than it really does."], "caution": "The crystal's structure or ground state is in some doubt; see the notes after the results.", "structure": {"cell": {"a": 4.856, "b": 5.146, "c": 5.15, "alpha": 114.84, "beta": 91.31, "gamma": 118.15}, "sites": [["Cu", "1a", 0, 0, 0], ["Cu", "1a", 0.496, 0.01, 0.5116], ["Mn", "1a", 0.7761, 0.5624, 0.3729], ["As", "1a", 0.2935, 0.583, 0.8885], ["O", "1a", 0.083, 0.7634, 0.1827], ["O", "1a", 0.1694, 0.7383, 0.6763], ["O", "1a", 0.408, 0.4604, 0.1375], ["O", "1a", 0.5295, 0.4757, 0.6533], ["O", "1a", 0.641, 0.0221, 0.1468], ["O", "1a", 0.9273, 0.164, 0.7247]], "relaxed_in": "r²SCAN+U (U = 3 eV on Cu and 1.7 eV on Mn)", "starting_structure": "a calculated one from the Alexandria database"}, "values": {"filled_shells": {"Cu 3d": {"electrons_per_atom": 9.2, "centre_eV": -3.58, "lower_mark_eV": -5.8, "upper_mark_eV": -1.3}, "Mn 3d": {"electrons_per_atom": 4.9, "centre_eV": -3.71, "lower_mark_eV": -6.2, "upper_mark_eV": -1.2}, "As 4s": {"electrons_per_atom": 0.7, "centre_eV": -10.19, "lower_mark_eV": -10.5, "upper_mark_eV": -6.6}, "As 4p": {"electrons_per_atom": 1.1, "centre_eV": -6.31, "lower_mark_eV": -7.3, "upper_mark_eV": -3.1}, "O 2p": {"electrons_per_atom": 5.1, "centre_eV": -3.55, "lower_mark_eV": -6.9, "upper_mark_eV": -0.8}}, "shares_within_0.3_eV_of_the_valence_band_top_percent": {"O 2p": 61, "Cu 3d": 30, "Mn 3d": 5, "the rest": 3}, "shares_within_0.3_eV_of_the_conduction_band_bottom_percent": {"Cu 3d": 36, "O 2p": 28, "Mn 3d": 26, "As 4s": 2, "As 4p": 1, "the rest": 7}, "shares_of_the_highest_filled_state_percent": {"O 2p": 61, "Cu 3d": 35, "Mn 3d": 3, "the rest": 2}, "shares_of_the_lowest_empty_state_percent": {"Cu 3d": 36, "Mn 3d": 28, "O 2p": 24, "As 4s": 3, "the rest": 8}}, "ground_state": {"method": "r²SCAN+U", "program": "our DFT code", "energy_above_hull_meV_per_atom": 100, "magnetic_order": "antiferromagnetic"}, "notes_on_the_results": {"notes": ["The remaining notes are on the crystal's structure and ground state.", "The crystal's relaxation began in space group R3 with 10 atoms in the primitive cell, and didn't keep that symmetry.", "The electrons with a U may settle in several states, and this is the lowest that a search found in this cell."]}, "run_times": {"this_property": ["Our DFT code, r²SCAN+U single point with density of states (20 atoms, 100 k-points, 880-point k-mesh for the density of states, spin-polarised): 4.4 min on 16 vCPUs (AMD EPYC)."]}}